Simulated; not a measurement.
{"material": "amorphous SiO₂/largely crystalline HfO₂ with an oxide layer of 75% Mo and 25% Gd", "family": "dipole layers between amorphous silica and largely crystalline hafnia", "design": {"dopant": "Mo", "codopant": "Gd", "share": 25}, "added_cations_1e14_per_cm2": {"Gd": 1.81, "Mo": 5.44}, "method": "Learned potentials made this structure. NEP89 quenched the two films, and PET-MAD relaxed them, and then, with every mass set to 25 u, melted the middle of the stack at 5000 K, held it at 3200 K for 4.5 ps, cooled it to 1400 K in 9 ps and then to 100 K, and relaxed it. r²SCAN in VASP at 420 eV (PAW, Γ point, dipole correction) then relaxed it for up to 12 steps, towards 0.12 eV/Å. Atoms tagged 0 stayed where the potentials put them, and those tagged 2 moved as one body. A threshold shift is the vacuum step of a blank, which is the same stack with a layer of HfO₂, less this stack's. The learned potential is poor for open 4f shells, so it melted Y in place of Gd, and only the DFT relaxation tells the two apart. There Gd is trivalent, with its 4f electrons held in the core, so their levels are left out of the gap. Our DFT code has no PAW file of Eu, Gd or Yb with 4f in the core, so VASP calculated these cells. The undoped ones are our DFT code's.", "check_against_measurements": "This method missed its check: for six elements, differences between mean shifts were 0.32 V off, where 0.25 was allowed and predicting no change gives 0.44. That supports a large change's direction, and not its size. The other quantities are unchecked. Measured with Gd alone, in other stacks: about −0.35 V from a cap of unknown dose, though +0.11 V without the gate's silicon overlayer (Caraveo-Frescas et al., Applied Physics Letters, 2012). No measured shift was compared for Mo.", "limits": "There is no silicon channel, gate metal or fixed charge, and the layer was put at the interface by hand. The potentials have no explicit long-range electrostatics. PET-MAD's energies favour large dipoles more than r²SCAN's do, so it probably exaggerates differences between layers. The slab's free faces can set its gap. The melt's height is fixed by an assumed volume for each oxide, which the added thickness mostly repeats.", "note": "This is one small glass. Its step scatters from glass to glass by 0.6 to 1.2 V, depending on the layer, so only the mean of many is a prediction. A state's shares are of its weight inside VASP's PAW spheres, and another division would give other shares.", "zero_of_the_shifts": "The blank only adds HfO₂ to HfO₂, which should shift nothing, yet its vacuum step lies 0.26 ± 0.05 V from that of the stack with no layer, for an unknown cause. So the zero of these shifts is unsure by about that much, and those from the blank were mostly more negative than the measured ones.", "threshold_shift_of_all_cells_V": {"mean": -0.372, "standard_error": 0.076, "cells": 127, "mean_from_the_stack_with_no_layer": -0.111}, "r2SCAN": {"vacuum_step_hafnia_less_silica_eV": -1.602, "slab_gap_eV": 2.311, "highest_filled_state_shares": {"O": 0.93, "Si": 0.0, "Hf": 0.01, "Mo": 0.0, "Gd": 0.05}, "lowest_empty_state_shares": {"O": 0.26, "Si": 0.01, "Hf": 0.02, "Mo": 0.71, "Gd": 0.0}, "threshold_shift_V": 0.686, "largest_force_left_eV_per_angstrom": 0.125, "dopants": {"Gd": {"effective_coordination_number": 5.07, "oxygen_bond_angstrom": 2.258, "share_of_its_oxygens_on_Si": 0.27, "share_of_its_oxygens_on_Hf": 0.45}, "Mo": {"effective_coordination_number": 3.92, "oxygen_bond_angstrom": 1.784, "share_of_its_oxygens_on_Si": 0.25, "share_of_its_oxygens_on_Hf": 0.46}}, "Si_O_Si_bridges": 42, "oxygens_on_one_Si": 12, "O_O_bonds": 0}, "structure_from_the_learned_potentials": {"cell_angstrom": [10.5, 10.5, 31.0], "elements": "O O O O O O O O O O Si O O Si O Si O Si Si Si O O Si O Si Si O O O O O O O O O Si Si Si Si O O O O Si Si Si Si O O O O O O Si O Si Si Si O Si Si O O O Si O O O O O O O O O Hf O O Hf O O O O Hf Hf O Hf Hf O O O O O O O Hf Hf Hf O O O Hf O O O O Hf O O O O O Hf Hf O O O O Hf O O O Hf Hf O O Hf Hf O O O Hf O Hf O O Hf Hf O Hf O Hf O O O O O O Mo Gd O O O O O Mo O Gd O Mo O O O O O Mo O O O Mo O O Mo O", "tags": "11111101011001100110110011000111111010000000110010101101010001010100000021221212222211112112111112211221111222121222221121212211222221111121221111111111111111111111111111111", "positions_angstrom": [[0.821, 0.885, 15.856], [4.028, 6.164, 10.839], [10.063, 7.599, 14.138], [1.447, 0.514, 10.166], [9.56, 4.043, 10.805], [9.107, 1.972, 12.619], [4.453, 9.65, 7.038], [6.586, 7.27, 18.126], [8.537, 1.467, 6.589], [8.558, 6.583, 11.278], [5.637, 4.733, 13.752], [7.376, 3.233, 5.276], [0.946, 4.693, 7.278], [8.008, 0.827, 18.543], [5.556, 10.411, 10.687], [6.876, 3.673, 9.2], [5.668, 2.308, 6.801], [5.757, 0.258, 12.272], [1.839, 2.072, 10.518], [7.638, 4.477, 6.317], [7.309, 4.823, 10.184], [6.987, 2.114, 9.709], [7.037, 1.801, 6.062], [3.736, 7.984, 9.097], [8.891, 0.359, 12.488], [10.494, 10.332, 9.804], [4.227, 7.091, 6.69], [0.634, 2.072, 6.87], [2.06, 8.692, 7.171], [7.664, 8.133, 13.056], [8.45, 0.5, 20.085], [4.512, 4.113, 12.764], [7.343, 0.137, 12.405], [0.928, 2.568, 11.764], [8.548, 5.363, 15.575], [10.15, 5.696, 7.302], [7.139, 7.034, 12.011], [1.544, 3.213, 7.607], [5.978, 0.838, 9.448], [6.539, 0.26, 5.684], [0.088, 8.867, 9.004], [5.784, 6.479, 8.667], [7.687, 3.846, 7.815], [4.573, 2.698, 7.927], [4.036, 2.548, 12.585], [4.934, 7.13, 9.878], [0.469, 8.68, 7.422], [9.09, 5.178, 6.177], [6.084, 7.647, 10.92], [5.279, 3.87, 8.842], [3.238, 1.969, 13.834], [10.352, 9.984, 6.646], [6.641, 1.537, 18.259], [8.776, 8.528, 14.142], [9.738, 0.863, 8.776], [10.018, 3.202, 12.08], [5.798, 6.813, 7.06], [8.845, 5.377, 10.232], [4.536, 1.378, 8.883], [9.944, 0.983, 7.176], [3.575, 8.362, 7.508], [6.37, 5.937, 12.937], [6.461, 5.6, 6.23], [9.3, 10.049, 13.85], [6.073, 9.755, 6.901], [4.912, 9.946, 13.334], [9.519, 5.755, 8.795], [6.605, 8.215, 6.749], [3.15, 3.108, 7.266], [6.627, 10.364, 8.317], [1.504, 2.949, 9.195], [10.481, 7.232, 6.905], [4.728, 1.382, 23.906], [1.016, 5.129, 19.939], [1.226, 8.103, 25.296], [1.223, 9.357, 23.713], [7.96, 9.807, 17.875], [6.474, 5.519, 24.196], [5.055, 4.92, 15.223], [1.228, 6.632, 23.908], [6.474, 4.144, 25.666], [8.222, 9.359, 23.713], [9.975, 5.52, 24.196], [4.727, 2.852, 25.298], [2.524, 8.798, 15.05], [1.084, 3.912, 21.584], [10.481, 1.398, 20.078], [9.99, 5.303, 22.111], [8.225, 6.635, 23.906], [1.924, 7.88, 12.276], [1.582, 2.146, 21.027], [1.228, 4.106, 23.716], [4.855, 5.265, 19.766], [6.468, 0.14, 22.118], [6.237, 6.615, 20.377], [10.051, 6.547, 20.474], [1.189, 9.2, 21.653], [2.977, 1.704, 25.723], [2.975, 4.145, 25.674], [10.147, 0.192, 21.991], [8.034, 4.187, 21.551], [9.971, 1.706, 25.723], [2.977, 6.956, 25.724], [6.57, 5.618, 22.085], [4.195, 3.003, 18.714], [4.7, 1.021, 18.39], [4.46, 1.65, 16.452], [6.475, 9.396, 25.671], [8.226, 1.387, 23.897], [4.726, 6.634, 23.904], [1.565, 7.338, 21.083], [9.973, 0.269, 24.197], [4.576, 3.274, 20.639], [6.474, 6.953, 25.723], [9.975, 6.955, 25.722], [4.731, 9.358, 23.711], [4.722, 4.107, 23.715], [2.975, 0.27, 24.196], [2.555, 7.728, 18.556], [9.648, 3.036, 20.922], [1.224, 1.382, 23.913], [3.056, 6.223, 20.045], [4.727, 8.103, 25.296], [9.668, 8.254, 21.368], [2.976, 9.396, 25.665], [8.225, 2.853, 25.292], [4.882, 9.738, 21.147], [6.51, 3.163, 20.959], [8.225, 4.111, 23.71], [6.48, 1.702, 25.72], [8.224, 8.104, 25.297], [9.974, 4.147, 25.667], [6.478, 0.267, 24.195], [4.445, 1.265, 20.534], [5.468, 9.316, 16.411], [1.477, 7.385, 14.433], [8.197, 9.688, 21.616], [6.986, 3.688, 13.974], [1.225, 2.855, 25.3], [2.962, 10.026, 21.936], [2.976, 5.517, 24.2], [9.97, 9.397, 25.668], [10.394, 6.878, 18.472], [2.641, 5.215, 18.071], [5.166, 9.733, 19.199], [2.336, 5.678, 13.511], [0.924, 9.94, 19.685], [2.449, 6.268, 11.818], [3.688, 0.147, 14.964], [3.297, 2.369, 11.126], [1.674, 3.376, 16.165], [10.264, 4.207, 17.665], [7.982, 8.288, 15.604], [9.66, 10.243, 11.19], [1.74, 9.243, 18.127], [4.395, 7.578, 20.81], [3.858, 3.698, 16.573], [0.545, 8.987, 16.966], [8.639, 3.96, 14.671], [9.923, 4.252, 13.362], [1.23, 5.589, 10.872], [9.391, 1.566, 18.145], [9.248, 2.662, 15.703], [1.075, 6.177, 16.067], [0.864, 5.546, 17.709], [6.877, 8.436, 20.891], [2.969, 10.376, 17.563], [8.208, 5.697, 20.136], [6.894, 8.607, 17.038], [3.027, 4.647, 21.534], [5.482, 1.848, 12.405], [0.478, 2.232, 16.817], [1.238, 1.891, 18.411]]}, "structure_after_r2SCAN": {"cell_angstrom": [10.5, 10.5, 31.0], "elements": "O O O O O O O O O O Si O O Si O Si O Si Si Si O O Si O Si Si O O O O O O O O O Si Si Si Si O O O O Si Si Si Si O O O O O O Si O Si Si Si O Si Si O O O Si O O O O O O O O O Hf O O Hf O O O O Hf Hf O Hf Hf O O O O O O O Hf Hf Hf O O O Hf O O O O Hf O O O O O Hf Hf O O O O Hf O O O Hf Hf O O Hf Hf O O O Hf O Hf O O Hf Hf O Hf O Hf O O O O O O Mo Gd O O O O O Mo O Gd O Mo O O O O O Mo O O O Mo O O Mo O", "tags": "11111101011001100110110011000111111010000000110010101101010001010100000021221212222211112112111112211221111222121222221121212211222221111121221111111111111111111111111111111", "positions_angstrom": [[1.356, 1.051, 15.721], [4.086, 6.228, 10.874], [10.116, 7.754, 14.282], [1.536, 0.503, 10.076], [9.602, 4.037, 10.783], [9.138, 2.01, 12.623], [4.453, 9.65, 7.038], [6.728, 7.365, 18.099], [8.537, 1.467, 6.589], [8.648, 6.623, 11.223], [5.837, 4.757, 13.67], [7.376, 3.233, 5.276], [0.946, 4.693, 7.278], [8.454, 0.923, 18.375], [5.497, 10.391, 10.655], [6.876, 3.673, 9.2], [5.668, 2.308, 6.801], [5.839, 0.228, 12.214], [1.907, 2.055, 10.482], [7.638, 4.477, 6.317], [7.342, 4.809, 10.193], [6.983, 2.112, 9.707], [7.037, 1.801, 6.062], [3.736, 7.984, 9.097], [8.948, 0.388, 12.467], [10.551, 10.344, 9.789], [4.227, 7.091, 6.69], [0.634, 2.072, 6.87], [2.06, 8.692, 7.171], [7.759, 8.146, 13.075], [8.879, 0.644, 19.939], [4.682, 4.107, 12.739], [7.436, 0.116, 12.152], [0.968, 2.496, 11.73], [8.771, 5.364, 15.529], [10.15, 5.696, 7.302], [7.254, 7.099, 11.97], [1.544, 3.213, 7.607], [5.978, 0.838, 9.448], [6.539, 0.26, 5.684], [0.088, 8.867, 9.004], [5.784, 6.479, 8.667], [7.687, 3.846, 7.815], [4.573, 2.698, 7.927], [4.143, 2.573, 12.516], [4.979, 7.175, 9.884], [0.469, 8.68, 7.422], [9.09, 5.178, 6.177], [6.166, 7.697, 10.895], [5.279, 3.87, 8.842], [3.312, 2.006, 13.743], [10.352, 9.984, 6.646], [7.133, 1.714, 18.018], [8.774, 8.615, 14.24], [9.738, 0.863, 8.776], [10.089, 3.193, 12.041], [5.798, 6.813, 7.06], [8.876, 5.372, 10.225], [4.536, 1.378, 8.883], [9.944, 0.983, 7.176], [3.575, 8.362, 7.508], [6.559, 5.908, 12.809], [6.461, 5.6, 6.23], [9.237, 10.151, 13.891], [6.073, 9.755, 6.901], [5.078, 9.925, 13.339], [9.519, 5.755, 8.795], [6.605, 8.215, 6.749], [3.15, 3.108, 7.266], [6.627, 10.364, 8.317], [1.504, 2.949, 9.195], [10.481, 7.232, 6.905], [5.188, 1.476, 23.71], [1.419, 5.272, 19.787], [1.685, 8.197, 25.1], [1.683, 9.451, 23.516], [8.372, 9.913, 17.744], [6.934, 5.613, 23.999], [5.286, 5.121, 15.116], [1.688, 6.726, 23.712], [6.934, 4.238, 25.47], [8.681, 9.453, 23.517], [10.435, 5.614, 24.0], [5.187, 2.946, 25.101], [2.661, 8.827, 15.01], [1.514, 4.042, 21.408], [10.922, 1.532, 19.926], [10.417, 5.418, 21.936], [8.684, 6.729, 23.709], [1.856, 7.965, 12.204], [2.04, 2.287, 20.847], [1.688, 4.2, 23.52], [5.26, 5.348, 19.702], [6.918, 0.238, 21.933], [6.661, 6.72, 20.209], [10.467, 6.68, 20.322], [1.66, 9.315, 21.481], [3.437, 1.798, 25.527], [3.434, 4.239, 25.478], [10.605, 0.315, 21.821], [8.471, 4.302, 21.368], [10.43, 1.8, 25.527], [3.437, 7.05, 25.527], [7.025, 5.71, 21.92], [4.7, 3.111, 18.563], [5.203, 1.177, 18.136], [4.791, 1.812, 16.282], [6.934, 9.49, 25.475], [8.685, 1.481, 23.701], [5.185, 6.728, 23.708], [2.006, 7.452, 20.929], [10.432, 0.363, 24.0], [5.017, 3.364, 20.479], [6.934, 7.047, 25.526], [10.435, 7.049, 25.526], [5.191, 9.452, 23.515], [5.182, 4.201, 23.518], [3.434, 0.364, 24.0], [2.891, 7.813, 18.378], [10.095, 3.162, 20.756], [1.684, 1.476, 23.716], [3.473, 6.339, 19.874], [5.186, 8.197, 25.099], [10.124, 8.4, 21.177], [3.435, 9.49, 25.468], [8.685, 2.947, 25.096], [5.395, 9.849, 20.908], [6.94, 3.274, 20.783], [8.685, 4.205, 23.514], [6.94, 1.796, 25.524], [8.684, 8.198, 25.101], [10.433, 4.241, 25.471], [6.937, 0.361, 23.999], [4.94, 1.292, 20.272], [5.596, 9.55, 16.349], [1.547, 7.51, 14.329], [8.657, 9.802, 21.436], [7.142, 3.684, 13.985], [1.685, 2.949, 25.104], [3.454, 10.09, 21.718], [3.436, 5.611, 24.004], [10.43, 9.491, 25.472], [10.751, 7.008, 18.343], [3.026, 5.32, 17.971], [5.919, 9.85, 18.891], [2.392, 5.766, 13.416], [1.37, 10.086, 19.554], [2.446, 6.362, 11.732], [3.812, 0.222, 14.931], [3.358, 2.428, 11.077], [1.943, 3.621, 16.017], [10.582, 4.327, 17.595], [7.942, 8.448, 15.665], [9.828, 10.287, 11.236], [2.111, 9.361, 17.987], [4.835, 7.755, 20.505], [4.151, 3.876, 16.465], [0.83, 9.235, 16.895], [8.831, 3.955, 14.629], [10.07, 4.285, 13.294], [1.255, 5.601, 10.799], [9.862, 1.631, 18.005], [9.584, 2.691, 15.634], [1.368, 6.293, 15.968], [1.215, 5.645, 17.608], [7.308, 8.524, 20.784], [3.388, 10.5, 17.512], [8.634, 5.825, 19.983], [6.944, 8.868, 17.187], [3.432, 4.79, 21.387], [5.565, 1.82, 12.354], [0.85, 2.37, 16.674], [1.667, 2.082, 18.259]]}, "run_times": ["melt and quench of 2 cells with the learned potential PET-MAD, 64 runs (173 atoms): 2,677 to 6,083 s each on 4 vCPUs (AMD EPYC, Intel Xeon).", "r²SCAN relaxation in VASP, 128 runs (173 atoms): 1,698 to 10,120 s each on 16 vCPUs (AMD EPYC, Intel Xeon).", "HSE06 single point in VASP, 4 runs (173 atoms): 1,449 to 2,208 s each on 16 vCPUs (AMD EPYC, Intel Xeon)."]}